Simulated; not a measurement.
{"formula": "Ba2YTaO6", "space_group": "Fm-3m", "property": "Seebeck coefficient against doping and temperature", "of": {"carriers": "holes"}, "method": {"name": "Boltzmann equation at a constant relaxation time, on HSE06's bands with spin–orbit coupling, as our own script fitted them to its levels and r²SCAN's", "program": "The DFT code and BoltzTraP2 26.3.1"}, "notes": ["BoltzTraP2 interpolated the bands from 81 k-points that symmetry leaves distinct, and misses further points near the edges by about 1 meV.", "Each mass is that of one parabolic band with as many holes and the same conductivity or Seebeck coefficient.", "While one sign of carrier conducts, the coefficient depends on how the relaxation time changes with energy, and not on its length. The second set of values has scattering in proportion to the density of states, which in doped crystals missed measurements by more, nearly always falling short, and sometimes had the wrong sign.", "Doping only moves the Fermi level in the static crystal's bands, which is crude at 10²¹ per cm³. Phonon drag and polarons are left out, and whether the crystal can be so doped or so heated isn't calculated.", "The remaining notes are on the crystal's structure and ground state.", "In a wide-gap oxide of Ti, V, Nb, Ta, Mo or W, the gap in r²SCAN is typically 0 to 15% below the measured edge of absorption, by our tests."], "caution": "Some of these results are doubtful; see the notes after them.", "structure": {"cell": {"a": 8.458}, "sites": [["Ba", "8c", 0.25, 0.25, 0.25], ["Y", "4a", 0, 0, 0], ["Ta", "4b", 0.5, 0.5, 0.5], ["O", "24e", 0.2643, 0, 0]], "relaxed_in": "r²SCAN", "starting_structure": "a calculated one from the Materials Project"}, "values": {"net_doping_per_cm3": [1e+18, 1e+19, 1e+20, 1e+21], "seebeck_coefficient_microvolt_per_K": {"300 K": [744, 546, 349, 163], "600 K": [816, 618, 419, 223], "900 K": [850, 651, 453, 255]}, "seebeck_coefficient_with_scattering_by_density_of_states_microvolt_per_K": {"300 K": [685, 487, 296, 139], "600 K": [789, 590, 393, 204], "900 K": [827, 628, 430, 233]}, "conductivity_over_relaxation_time_1e18_per_ohm_m_s": {"300 K": [0.013, 0.13, 1.3, 13], "600 K": [0.013, 0.13, 1.3, 13], "900 K": [0.012, 0.12, 1.2, 12]}, "fermi_level_below_the_valence_band_top_eV": {"300 K": [-0.15, -0.09, -0.03, 0.04], "600 K": [-0.36, -0.25, -0.12, 0.01], "900 K": [-0.59, -0.41, -0.23, -0.04]}, "conductivity_mass_in_electron_masses": {"300 K": [2.1, 2.1, 2.1, 2.2], "600 K": [2.2, 2.2, 2.2, 2.2], "900 K": [2.4, 2.4, 2.4, 2.4]}, "seebeck_mass_in_electron_masses": {"300 K": [7.0, 7.0, 7.0, 6.9], "600 K": [6.1, 6.1, 6.1, 5.8], "900 K": [5.3, 5.3, 5.2, 5.1]}, "highest_power_factor_over_relaxation_time_1e10_W_per_m_K2_s": {"300 K": 35, "600 K": 62, "900 K": 76}, "doping_at_that_power_factor_per_cm3": {"300 K": 1e+21, "600 K": 1e+21, "900 K": 1e+21}, "seebeck_coefficient_at_that_power_factor_microvolt_per_K": {"300 K": 163, "600 K": 223, "900 K": 255}, "gap_of_these_bands_eV": 4.92}, "ground_state": {"method": "r²SCAN", "program": "dft", "energy_above_hull_meV_per_atom": 0, "magnetic_order": "none"}, "notes_on_the_results": {"notes": ["The bands are r²SCAN's, corrected by a fit to HSE06's own levels at 52 k-points. Near the edges the fit misses a point that is left out of it by about 2 meV, on average.", "The bands have a gap of 4.92 eV, against a gap of 3.93 eV in r²SCAN with spin–orbit coupling.", "Within 0.3 eV of their top, the valence bands have maxima at Γ (one valley, shared by 2 bands), at Γ (one valley, 0.02 eV lower) and at Γ (one valley, shared by 2 bands, 0.22 eV lower).", "The highest power factor is sought among the dopings of 10¹⁷ to 10²¹ per cm³ that give the coefficient the carriers' own sign, and leave the Fermi level within 0.5 eV of the gap. At 300, 600 and 900 K it is still rising at one of those limits."], "on_the_method": {"known_error": "In our only tests with gaps over 1 eV in r²SCAN, on three oxides and TiCoSb, whose gaps reach 2.2 eV, it fell short of all 14 measured coefficients, typically by a third."}}, "run_times": {"this_property": ["r²SCAN+SOC single point with band energies, 2 runs (10 atoms, 4×4×4 k-mesh): 10 s (bands at 20 k-points) and 16 s (bands at 59 k-points) on 16 vCPUs (AMD EPYC).", "r²SCAN+SOC single point with band energies, 3 runs (10 atoms, 4×4×4 k-mesh): from 13 s (bands at 4 k-points) to 24 s (bands at 18 k-points) on 4 vCPUs (AMD EPYC), summing to 50 s.", "Gaussian-process model of a hybrid's correction to the bands, 3 runs: 1 to 2 s each on 4 vCPUs (Intel Xeon), summing to 5 s.", "HSE06+SOC single point with band energies, 2 runs (10 atoms, 3×3×3 k-mesh, light settings): 88 s (bands at 28 k-points) and 88 s (bands at 20 k-points) on 16 vCPUs (AMD EPYC).", "BoltzTraP2, band interpolation and Boltzmann transport (10 atoms, 14 bands, 81 irreducible k-points): 6 s on 4 vCPUs (Intel Xeon).", "BoltzTraP2, band interpolation and search for valleys (10 atoms, 14 bands, 81 irreducible k-points): 3 s on 4 vCPUs (Intel Xeon).", "Together these used 58 vCPU-minutes."]}}